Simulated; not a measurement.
{"material": "amorphous SiO₂/largely crystalline HfO₂ with an oxide layer of 50% Pa and 50% Ti, at 3.6×10¹⁴ cations/cm²", "family": "thinner and thicker dipole layers between amorphous silica and largely crystalline hafnia", "design": {"dopant": "Pa", "codopant": "Ti", "share": 50, "cations": 4}, "added_cations_1e14_per_cm2": {"Pa": 1.81, "Ti": 1.81}, "method": "Learned potentials made this structure. NEP89 quenched the two films, and PET-MAD relaxed them, and then, with every mass set to 25 u, melted the middle of the stack at 5000 K, held it at 3200 K for 4.5 ps, cooled it to 1400 K in 9 ps and then to 100 K, and relaxed it. r²SCAN in our DFT code at 500 eV (PAW, Γ point, dipole correction) then relaxed it for up to 12 steps, towards 0.12 eV/Å. Atoms tagged 0 stayed where the potentials put them, and those tagged 2 moved as one body. The undoped stacks' and crystalline oxides' values were calculated beforehand in our DFT code, with the same PAW files. A threshold shift is the vacuum step of a blank, which is the same stack with a layer of HfO₂, less this stack's. The blank's layer has as many cations as this one. What HSE06 adds to the blank is taken from a blank with eight. No cell was tested for whether bonds still join the silica to the hafnia.", "check_against_measurements": {"summary": "At these doses this method failed its check, on La, Al and Y. With 4 cations their shifts from the blank were 0.165 V off (root mean square), where predicting no shift gives 0.166, and with 12 they were 0.37 V off, against 0.29. From the stack with no layer, which wasn't the check's zero, they were 0.05 and 0.20 V off. At both doses the three came out in the measured order, and differences between them were 0.04 and 0.31 V off, against 0.26 and 0.47 for predicting none. The measured values were interpolated or scaled from other doses. The other elements, and the gap, thickness and energy, are unchecked.", "properties": {}}, "limits": "There is no silicon channel, gate metal or fixed charge, and the layer was put at the interface by hand. The potentials have no explicit long-range electrostatics. PET-MAD's energies favour large dipoles more than r²SCAN's do, so it probably exaggerates differences between layers. The slab's free faces can set its gap. The melt's height is fixed by an assumed volume for each oxide, which the added thickness mostly repeats.", "zero_of_the_shifts": "The blank only adds HfO₂ to HfO₂, which should shift nothing, yet its vacuum step lies 0.21 ± 0.05 V from that of the stack with no layer, for an unknown cause. So the zero of these shifts is unsure by about that much, and those from the blank were mostly more negative than the measured ones. This layer's mean shift is negative from the blank and positive from the stack with no layer, so the calculation doesn't show which way it moves a threshold.", "cells": 128, "threshold_shift_V": {"mean": -0.113, "standard_error": 0.058}, "added_thickness_angstrom": {"mean": 1.477, "standard_error": 0.022}, "slab_gap_r2SCAN_plus_HSE06_opening_eV": {"mean": 4.368, "standard_error": 0.044}, "energy_per_cation_from_crystalline_oxide_eV": {"mean": 0.166, "standard_error": 0.069}, "single_cells_shifts_V": [-0.45, -0.85, -0.01, 1.0, 0.45, -0.6, -0.3, 0.32, -0.3, -0.45, 0.75, -0.44, -0.44, -1.44, 0.01, -0.71, -0.6, -0.45, 0.56, -0.97, 0.34, -0.42, -1.66, -0.06, -0.54, 0.4, -0.36, -0.02, 0.42, -1.06, 0.56, -0.1, -0.75, -1.17, -0.04, -0.39, -0.87, 0.51, -0.55, 0.31, 0.16, -0.03, 0.04, 0.3, 0.76, -0.52, -0.55, 0.35, 0.32, 0.99, -1.2, -1.16, 1.16, -1.56, 0.32, -0.48, -0.28, 0.35, -0.5, -0.77, -0.05, -0.41, -1.29, 0.52, -0.32, -0.34, 0.41, -0.2, -0.46, 0.67, 0.55, -0.24, -0.45, 0.93, -0.15, -0.35, 0.62, -0.02, 0.09, -0.61, 0.21, -0.39, 0.27, -1.03, 0.09, 0.47, 0.14, 0.62, 0.67, -0.76, 1.5, -0.91, 0.6, 0.81, -0.55, 0.71, -0.83, -0.02, -0.54, -0.62, 0.38, -1.54, -0.05, 0.91, -0.59, -0.38, 0.82, -0.82, -0.25, 0.75, -0.32, -0.1, -1.23, -0.52, 0.29, 0.53, -0.74, 0.67, 0.02, 0.04, -0.1, -1.01, 0.33, 1.14, -0.82, -0.25, 0.79, 0.9], "report": "Means over 128 cells, each ± its standard error. Learned potentials melted, quenched and relaxed them, and r²SCAN relaxed their middles further.\nThreshold shift from the blank: −0.11 ± 0.06 V. Single cells scatter by 0.65 V, with quartiles of −0.55, −0.10 and +0.38 V.\nThat is a dipole of −0.08 ± 0.04 D for each added cation, counted positive where the hafnia's side is positive.\nFrom the stack with no layer, the shift would be +0.10 ± 0.06 V. At this dose that zero came nearer the measurements, on the three elements that were compared. The two zeros give opposite signs here.\nFormal ionic charges on the same atoms, with no electronic screening, would give −0.55 ± 0.33 V from the blank.\nIn 4 of the cells, HSE06 at fixed atoms moves the shift by −0.05 ± 0.01 V. That isn't included.\nNo measured shift was compared for Pa.\nMeasured with Ti alone, in other stacks: about +0.25 V for 1 nm of its oxide (Maeng et al., Applied Physics Letters 96, 082905, 2010).\nPa: effective coordination number 5.1, with Pa–O bonds of 2.16 Å. Of its oxygens, 27% also bind Si and 70% Hf. Its depths have a standard deviation of 1.6 Å.\nTi: effective coordination number 4.3, with Ti–O bonds of 1.86 Å. Of its oxygens, 36% also bind Si and 61% Hf. Its depths have a standard deviation of 1.8 Å.\nAgainst the stack with no layer, Si–O–Si bridges change by −1.5 ± 0.2 a cell, and oxygens on just one Si by +3.1 ± 0.3. Against the blank, whose HfO₂ itself opens about two bridges, they change by +0.1 ± 0.2 and −0.0 ± 0.3.\nThickness added to the stack with no layer: +1.48 ± 0.02 Å. The melt was held 1.41 Å taller, by an assumed 38.9 Å³ for each added cation with its oxygen, so this thickness mostly repeats an input.\nGap of the whole slab: 4.37 ± 0.04 eV, against 5.13 in the blank. It is r²SCAN's mean of 2.88 eV, plus the 1.49 eV that HSE06 adds in 4 of the cells.\nIn r²SCAN the highest filled state lies 94% on O, with 35% in the two unmelted outer layers. In r²SCAN the lowest empty state lies 79% on Pa, 11% on O, 8% on Ti, with 0% in the two unmelted outer layers. A state's shares are as our DFT code divides it among the atoms, and another division would give other shares.\nEnergy to take in a cation from Pa₂O₅ (space group 15, relaxed in r²SCAN in VASP) and TiO₂ (space group 136, relaxed in r²SCAN in VASP): +0.17 ± 0.07 eV. It includes what the fast quench leaves in the glass.\nThe blank's layer has as many cations as this one. What HSE06 adds to the blank is taken from a blank with eight. No cell was tested for whether bonds still join the silica to the hafnia.\nr²SCAN's root mean square force on the melted atoms was 0.23 eV/Å before it relaxed them. The largest force left in a cell has a median of 0.10 eV/Å, and is at most 4.23.", "run_times": ["melt and quench of 2 cells with the learned potential PET-MAD, 64 runs (157 atoms): 2,881 to 5,072 s each on 4 vCPUs (AMD EPYC, Intel Xeon).", "r²SCAN relaxation in our DFT code, 128 runs (157 atoms): 194 to 1,286 s each on 16 vCPUs (AMD EPYC, Intel Xeon).", "HSE06 single point in our DFT code, 4 runs (157 atoms): 409 to 692 s each on 16 vCPUs (AMD EPYC)."]}